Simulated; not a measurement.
{"formula": "Sc2AuAl", "space_group": "P4/mmm", "property": "Bader charges", "method": {"name": "r²SCAN, with Bader's analysis of the density", "program": "our DFT code", "known_error": "In our tests on over 100 crystals, our DFT code's and VASP's mean charges of an element differed by 0.01 e in the median, and by about 0.3 e at most, in perchlorates, where our DFT code's match a calculation with all the electrons."}, "notes": ["A Bader charge is not an oxidation state: in a salt it's usually smaller, and in an alloy it also counts how the atoms share the space.", "Our own script averages the atoms' charges, and gives any maximum of the density on a bond between two like atoms of a non-metal or metalloid to those atoms.", "Electrons between the atoms, as in an electride, count as an atom's unless the density has a maximum there.", "The values leave out spin–orbit coupling."], "values": {"mean_charges_e": {"Sc": 1.49, "Au": -1.69, "Al": -1.29}, "mean_basin_volumes_Å3": {"Sc": 11.8, "Au": 27.7, "Al": 26.7}}, "structure": {"cell": {"a": 3.32, "c": 7.084}, "sites": [["Sc", "2g", 0, 0, 0.2432], ["Au", "1c", 0.5, 0.5, 0], ["Al", "1d", 0.5, 0.5, 0.5]], "relaxed_in": "r²SCAN", "starting_structure": "a calculated one from the Alexandria database"}, "ground_state": {"method": "r²SCAN", "program": "our DFT code", "energy_above_hull_meV_per_atom": 47, "magnetic_order": "none"}, "run_times": {"this_property": ["Our DFT code, r²SCAN single point with Bader charges (4 atoms, 2,700 k-points): 19 s on 4 vCPUs (Intel Xeon)."]}}